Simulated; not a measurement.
{"formula": "Al2Mo3O12", "space_group": "Pbcn", "property": "band gap", "method": {"name": "HSE06, without phonons or spin–orbit coupling, but for the values that name the coupling", "program": "dft"}, "notes": ["HSE06's band edges were sought on its k-mesh, at points where the ground state's bands lie at or near their edges, and where its own levels pointed to a narrower gap. So a place that symmetry doesn't fix is usually taken from those bands, and is only rough.", "Coordinates of k are in the reciprocal axes of the conventional cell."], "structure": {"cell": {"a": 12.541, "b": 9.048, "c": 9.13}, "sites": [["Al", "8d", 0.1195, 0.2502, 0.0356], ["Mo", "4c", 0, 0.5242, 0.25], ["Mo", "8d", 0.1452, 0.1019, 0.3799], ["O", "8d", 0.0208, 0.1796, 0.4239], ["O", "8d", 0.0628, 0.3652, 0.8825], ["O", "8d", 0.0965, 0.4102, 0.1667], ["O", "8d", 0.1401, 0.0906, 0.9069], ["O", "8d", 0.1722, 0.1365, 0.1935], ["O", "8d", 0.2439, 0.1802, 0.4929]], "relaxed_in": "r²SCAN", "starting_structure": "a calculated one from the Materials Project"}, "values": {"band_gap_eV": 5.29, "gap_type": "indirect", "valence_top_at": "Γ", "conduction_bottom_at": "near k = (0, 0.39, 0)", "least_direct_gap_eV": 5.34, "least_direct_gap_at": "near k = (0, 0.17, 0)", "band_gap_with_spin_orbit_eV": 5.29}, "ground_state": {"method": "r²SCAN", "program": "dft", "energy_above_hull_meV_per_atom": 0, "band_gap_eV": 4.22, "magnetic_order": "none"}, "notes_on_the_results": {"notes": ["At their nearest, the two edges' k-points lie 0.27 Å⁻¹ apart.", "Spin–orbit coupling doesn't change the gap in r²SCAN on this structure, and so is taken not to change HSE06's."], "on_the_method": {"known_error": "In our tests on 35 oxides of early transition metals to which it gave over 4 eV, HSE06's gap was always wider than the measured one, mostly an edge of absorption, by 1.0 eV on average."}}, "run_times": {"this_property": ["HSE06 single point with band energies (68 atoms, 4 k-points, bands at 2 k-points): 36 s on 32 vCPUs (AMD EPYC).", "r²SCAN+SOC single point with band energies (68 atoms, 8 k-points, with a search for the band edges over many further k-points): 76 s on 16 vCPUs (AMD EPYC).", "Together these used 39 vCPU-minutes.", "Of these, the runs added for a study of the band edges with spin–orbit coupling (methods run: r²SCAN+SOC) used 20 vCPU-minutes.", "A calculation may also rest on runs that weren't added for it."]}}